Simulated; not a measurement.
{"formula": "Ta2NiZn3", "space_group": "P6_3/mmc", "property": "Bader charges", "method": {"name": "r²SCAN, with Bader's analysis of the density", "program": "our DFT code", "known_error": "In our tests on over 100 crystals, our DFT code's and VASP's mean charges of an element differed by 0.01 e in the median, and by about 0.3 e at most, in perchlorates, where our DFT code's match a calculation with all the electrons."}, "notes": ["A Bader charge is not an oxidation state: in a salt it's usually smaller, and in an alloy it also counts how the atoms share the space.", "Our own script averages the atoms' charges, and gives any maximum of the density on a bond between two like atoms of a non-metal or metalloid to those atoms.", "Electrons between the atoms, as in an electride, count as an atom's unless the density has a maximum there.", "The values leave out spin–orbit coupling."], "caution": "The crystal's structure or ground state is in some doubt; see the notes after the results.", "values": {"mean_charges_e": {"Ta": 0.72, "Ni": -0.66, "Zn": -0.26}, "mean_basin_volumes_Å3": {"Ta": 16.4, "Ni": 13.4, "Zn": 12.7}}, "structure": {"cell": {"a": 4.944, "c": 7.964}, "sites": [["Ta", "4f", "1/3", "2/3", 0.0628], ["Ni", "2a", 0, 0, 0], ["Zn", "6h", 0.8316, 0.6632, 0.25]], "relaxed_in": "r²SCAN", "starting_structure": "a calculated one from the Alexandria database"}, "ground_state": {"method": "r²SCAN", "program": "our DFT code", "energy_above_hull_meV_per_atom": 40, "magnetic_order": "ferromagnetic"}, "notes_on_the_results": {"notes": ["The remaining notes are on the crystal's structure and ground state.", "DFT often gives a metal weak moments that the real one lacks, so this one's may not be real."]}, "run_times": {"this_property": ["Our DFT code, r²SCAN single point with Bader charges (12 atoms, 800 k-points, spin-polarised): 29 s on 16 vCPUs (AMD EPYC)."]}}